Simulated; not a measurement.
{"title": "Oxidant's insertion, on α-cristobalite SiO₂(101) with 4.9 single silanols per nm²: first InMe₃ binds at O–H and loses Me as CH₄; and in this step O₃ enters a C–H bond of the grafted group's Me", "sort": "oxidant's insertion", "process": "Steps of this sort occur in a co-reactant's half-cycle of atomic layer deposition. These molecules and this surface are one of many combinations that were calculated for comparison, and need not be a working process.", "equation": "O–InMe₂* + O₃ → O–InMe(CH₂–OOOH)*", "notation": "A star marks what is bound to the surface. The atoms before a grafted atom count the surface's hydrogens that its ligands have taken, and it may be bonded to more. Me is methyl.", "surface": "α-cristobalite SiO₂(101) with 4.9 single silanols per nm², carrying the product of O–H* + InMe₃ → O–InMe₂* + CH₄. Its In atom is bonded to one O and one OH of the face's own", "molecules": ["InMe₃, trimethylindium (TMIn)", "O₃, ozone"], "series": [{"series": "on several surfaces: first InMe₃ binds at X–H and loses Me as CH₄; and in this step O₃ enters a C–H bond of the grafted group's Me", "what_changes": "the surface", "here": "α-cristobalite SiO₂(101) with 4.9 single silanols per nm²"}, {"series": "on α-cristobalite SiO₂(101) with 4.9 single silanols per nm²: first MMe₃ binds at O–H and loses Me as CH₄; and in this step O₃ enters a C–H bond of the grafted group's Me", "what_changes": "the central atom M", "here": "In"}], "method": {"slab": "The slab was cut from the bulk crystal, with two sheets of tetrahedra. Its lowest layers are held at the bulk's places, and their cut bonds are capped with H. Its top was annealed with the learned potential PET-MAD-S 1.6, and r²SCAN+rVV10 then chose among several forms. The cell has r²SCAN+rVV10's own lattice constants. For this record DFT relaxed all but the 40 held atoms of the slab's 120 (InSi₃₂C₂H₂₁O₆₄), in a periodic cell of 12.86 by 12.86 Å at 99° (1.63 nm²) that is 25 Å high.", "dft": "Plane-wave PAW DFT in our DFT code, with a cutoff of 540 eV (around which the plane waves fade out), the Γ point alone, Gaussian smearing of 0.01 eV and a dipole correction. Each gas is one molecule in a box, at the same cutoff. Structures were converged on r²SCAN+rVV10's own forces, to 0.03 eV/Å unless a doubt says otherwise, by our optimiser, in which a learned potential only chooses the next point. Each energy is then a single point with a search for lower electronic states, magnetic ones included. The values in HSE06-D3(BJ), rev-vdW-DF2, RPBE and ωB97M-V are such single points on r²SCAN+rVV10's structures, and not those methods' own minima or saddles. RPBE has no dispersion term, so can put a state that dispersion binds, as it does a large adsorbed molecule, far too high.", "search": "Paths were searched with the potential PET-MAD (PET-MAD-S 1.6, learned from r²SCAN without spin), with D3(BJ) added. From 6 choices of reacting atoms it relaxed 224 poses with the bonds half made, tried to climb from 44 of them to saddles, and drove the bonds from 20 other starts, and found 11 paths, repeats included. A second learned potential made 162 further searches for saddles and relaxed 200 poses of the adsorbed gas. The path that is given began as the second potential's proposal. 3 of the lowest paths were then tried in DFT. The record gives one that runs downhill from the gas if there is one, and otherwise the lowest, preferring those without side reactions. Each saddle has a negative curvature in DFT, and was followed down on both sides. A lower path, or another reaction altogether, may exist. Any barrier between the gas and the path's start wasn't searched for in DFT.", "clusters": "A value “on a cluster” is the slab's in ωB97M-V, plus the named method's less ωB97M-V's on C2H15InO6Si2, which is cut from each structure around the reacting atoms, with H on its 7 cut bonds. A gas is its own cluster. Those runs are our DFT code's, all-electron and scalar-relativistic, with the functionals in x2c-TZVPPall with added diffuse functions, and with no counterpoise correction. CCSD(T) is on restricted Hartree–Fock orbitals, with a frozen core and frozen natural orbitals, in x2c-TZVPPall, and MP2 adds the step to x2c-QZVPPall with diffuse functions, without extrapolating. Whatever the cluster leaves out, such as most of a molecule's binding by dispersion, stays the hybrid's.", "zero_point_terms": "They are harmonic, from the vibrations of 8 atoms at and around the reacting bonds, with all the others held. Each is for r²SCAN+rVV10's own states, and needn't suit a method whose value is between others."}, "known_errors": ["This sort of step hasn't been checked against measurements. Where 17 of our saddles' energies from the gas were set against experiments, mostly for small molecules on silicon and metals, r²SCAN+rVV10 was off by 0.38 eV on average (70% of their mean size), and too low in 16. On the same structures the error was 0.30 eV (55%) in rev-vdW-DF2, 0.28 eV (51%) in RPBE.", "In 97 random steps of this kind, searched with one potential, a second search with twice the tries found a path more than 0.1 eV lower, or one with no barrier, in 16, where barriers averaged 0.9 eV. Three slower ones hadn't ended, and neither search can find a mechanism that wasn't among its routes.", "On our structures, mostly of non-metals, VASP's single points repeated 133 of r²SCAN+rVV10's barriers to 0.008 eV on average (1% of their mean size), and 159 reaction energies to 0.012 eV (1%). A finer k-mesh moved such values by under 0.01 eV on average (under 1%), and by 0.17 eV at most.", "Energies are electronic ones, extrapolated to no smearing, with no zero-point, thermal or entropy terms and no spin–orbit coupling. They hold for this slab and coverage, and the slab's size wasn't varied for this case."], "doubts": ["Ozone is partly a diradical, which one determinant describes poorly, so its barriers are less sure than the others'.", "Some of these results are doubtful; see the notes after them."], "reacting_bonds": {"site_and_mechanism": "at a CH₃ bonded to one In", "bonds_to_form": ["C117–O121", "H118–O123"], "bonds_to_break": ["C117–H118"]}, "outcome": "One saddle was found on the path.", "values": [{"quantity": "barrier", "definition": "The energy of the saddle less that of the adsorbed complex. The path itself starts 0.32 eV above the latter, and no barrier between those two was calculated.", "eV": {"r²SCAN+rVV10": 1.09, "CCSD(T) on a cluster": null, "HSE06-D3(BJ)": 1.01, "rev-vdW-DF2": 0.84, "RPBE": 0.66, "ωB97M-V": 1.16}, "agreement": "The slab's 4 methods with dispersion span 0.32 eV, or 29% of r²SCAN+rVV10's value.", "zero_point_term_to_add_eV": {"r²SCAN+rVV10": -0.19}}, {"quantity": "saddle's energy from the gas", "definition": "The energy of the saddle less that of the reactants apart. It's negative where the saddle lies below the gas's level.", "eV": {"r²SCAN+rVV10": 0.27, "CCSD(T) on a cluster": null, "HSE06-D3(BJ)": 0.57, "rev-vdW-DF2": 0.52, "RPBE": 0.87, "ωB97M-V": 0.71}, "agreement": "The slab's 4 methods with dispersion agree on the sign, and span 0.44 eV, or 163% of r²SCAN+rVV10's value. RPBE, without dispersion, has the same sign as r²SCAN+rVV10.", "zero_point_term_to_add_eV": {"r²SCAN+rVV10": -0.14}}, {"quantity": "reverse barrier", "definition": "The energy of the saddle less that of the path's end.", "eV": {"r²SCAN+rVV10": 2.3, "CCSD(T) on a cluster": null, "HSE06-D3(BJ)": 2.56, "rev-vdW-DF2": 2.33, "RPBE": 2.14, "ωB97M-V": 2.82}, "agreement": "The slab's 4 methods with dispersion span 0.52 eV, or 23% of r²SCAN+rVV10's value.", "zero_point_term_to_add_eV": {"r²SCAN+rVV10": -0.29}}, {"quantity": "largest rise", "definition": "Each method's own largest rise from one state to a later one, between the reactants and the products, among the states that it calculated. In r²SCAN+rVV10 it's from the adsorbed complex to the saddle.", "eV": {"r²SCAN+rVV10": 1.09, "CCSD(T) on a cluster": null, "HSE06-D3(BJ)": 1.01, "rev-vdW-DF2": 0.84, "RPBE": 0.87, "ωB97M-V": 1.16}, "agreement": "The slab's 4 methods with dispersion span 0.32 eV, or 29% of r²SCAN+rVV10's value.", "zero_point_term_to_add_eV": {"r²SCAN+rVV10": -0.19}}, {"quantity": "adsorption energy, with the surface already a radical", "definition": "The energy of the adsorbed complex less that of the reactants apart. In that state the surface already has unpaired spins, so the gas isn't merely adsorbed. Only places near the reacting sites were searched.", "eV": {"r²SCAN+rVV10": -0.82, "CCSD(T) on a cluster": null, "HSE06-D3(BJ)": -0.44, "rev-vdW-DF2": -0.32, "RPBE": 0.2, "ωB97M-V": -0.45}, "agreement": "The slab's 4 methods with dispersion agree on the sign, and span 0.50 eV, or 61% of r²SCAN+rVV10's value. RPBE, without dispersion, has the opposite sign to r²SCAN+rVV10.", "zero_point_term_to_add_eV": {"r²SCAN+rVV10": 0.05}}, {"quantity": "reaction energy", "definition": "The energy of the path's end less that of the reactants apart. It's negative where the step releases energy. The product is the minimum in which this path ends, and may not be the lowest.", "eV": {"r²SCAN+rVV10": -2.03, "CCSD(T) on a cluster": null, "HSE06-D3(BJ)": -1.99, "rev-vdW-DF2": -1.81, "RPBE": -1.27, "ωB97M-V": -2.12}, "agreement": "The slab's 4 methods with dispersion agree on the sign, and span 0.31 eV, or 15% of r²SCAN+rVV10's value. RPBE, without dispersion, has the same sign as r²SCAN+rVV10.", "zero_point_term_to_add_eV": {"r²SCAN+rVV10": 0.15}}, {"quantity": "reaction energy to the lowest product found", "definition": "The same equation's energy, to the lowest product of a separate search over sites and conformers, which a learned potential proposed and DFT relaxed. No path to that product was calculated. This case's series take this value. Its route or site, before it relaxed: at a CH₃ bonded to one In. In it C117 is bonded to H119, H118, O121 and In112; H120 is bonded to O123; O121 is bonded to C117 and O122; O123 is bonded to H120 and O122.", "eV": {"r²SCAN+rVV10": -2.36, "HSE06-D3(BJ)": -2.35, "rev-vdW-DF2": -2.1, "RPBE": -1.43, "ωB97M-V": -2.51}, "agreement": "The slab's 4 methods with dispersion agree on the sign, and span 0.41 eV, or 17% of r²SCAN+rVV10's value. RPBE, without dispersion, has the same sign as r²SCAN+rVV10."}], "rate_constants": {"about": "log₁₀ of rates in s⁻¹ over one saddle at one site, by harmonic transition-state theory. Each takes its method's energies, and r²SCAN+rVV10's quantum vibrations of the atoms that the zero-point terms cover, with those under 50 cm⁻¹ raised to that. The spread is that of the methods with dispersion. It isn't the whole error, since tunnelling, other paths, anharmonic motion and the other atoms' entropy are left out. None is given where a barrier is too low for the theory, or from a molecule that the method binds by under 3kT. They haven't been checked against measurements, and aren't rates of growth or etching.", "tables": [{"of": "From the gas over the saddle. It's for a free site and an ideal gas at 1 Torr, and holds while adsorbed molecules mostly desorb again. None is given where they would mostly fill the site.", "rates": [{"celsius": 100, "log10_per_second": {"r²SCAN+rVV10": -0.3, "HSE06-D3(BJ)": -4.4, "rev-vdW-DF2": -3.8, "RPBE": -8.5, "ωB97M-V": -6.3}, "spread_in_decades": 6.0}, {"celsius": 200, "log10_per_second": {"r²SCAN+rVV10": 0.2, "HSE06-D3(BJ)": -3.0, "rev-vdW-DF2": -2.5, "RPBE": -6.2, "ωB97M-V": -4.5}, "spread_in_decades": 4.7}, {"celsius": 300, "log10_per_second": {"r²SCAN+rVV10": 0.6, "HSE06-D3(BJ)": -2.1, "rev-vdW-DF2": -1.7, "RPBE": -4.7, "ωB97M-V": -3.3}, "spread_in_decades": 3.9}, {"celsius": 400, "log10_per_second": {"r²SCAN+rVV10": 0.9, "HSE06-D3(BJ)": -1.4, "rev-vdW-DF2": -1.1, "RPBE": -3.7, "ωB97M-V": -2.4}, "spread_in_decades": 3.3}]}, {"of": "From the adsorbed complex over the saddle. The molecule can desorb instead, so this doesn't rank gases by how readily they react.", "rates": [{"celsius": 100, "log10_per_second": {"r²SCAN+rVV10": 0.4, "HSE06-D3(BJ)": 1.5, "rev-vdW-DF2": 3.8, "RPBE": null, "ωB97M-V": -0.5}, "spread_in_decades": 4.3}, {"celsius": 200, "log10_per_second": {"r²SCAN+rVV10": 3.1, "HSE06-D3(BJ)": 3.9, "rev-vdW-DF2": 5.7, "RPBE": null, "ωB97M-V": 2.4}, "spread_in_decades": 3.3}, {"celsius": 300, "log10_per_second": {"r²SCAN+rVV10": 4.8, "HSE06-D3(BJ)": 5.5, "rev-vdW-DF2": 7.0, "RPBE": null, "ωB97M-V": 4.2}, "spread_in_decades": 2.8}, {"celsius": 400, "log10_per_second": {"r²SCAN+rVV10": 6.0, "HSE06-D3(BJ)": 6.6, "rev-vdW-DF2": 7.9, "RPBE": null, "ωB97M-V": 5.5}, "spread_in_decades": 2.4}]}, {"of": "Backwards from the path's end over the saddle.", "rates": [{"celsius": 100, "log10_per_second": {"r²SCAN+rVV10": -13.4, "HSE06-D3(BJ)": -17.0, "rev-vdW-DF2": -13.9, "RPBE": -11.3, "ωB97M-V": -20.6}, "spread_in_decades": 7.2}, {"celsius": 200, "log10_per_second": {"r²SCAN+rVV10": -7.5, "HSE06-D3(BJ)": -10.3, "rev-vdW-DF2": -7.9, "RPBE": -5.8, "ωB97M-V": -13.1}, "spread_in_decades": 5.6}, {"celsius": 300, "log10_per_second": {"r²SCAN+rVV10": -3.7, "HSE06-D3(BJ)": -6.0, "rev-vdW-DF2": -3.9, "RPBE": -2.2, "ωB97M-V": -8.3}, "spread_in_decades": 4.6}, {"celsius": 400, "log10_per_second": {"r²SCAN+rVV10": -0.9, "HSE06-D3(BJ)": -2.9, "rev-vdW-DF2": -1.1, "RPBE": 0.3, "ωB97M-V": -4.8}, "spread_in_decades": 3.9}]}]}, "notes": ["CCSD(T) on a cluster gave no energy for the arriving gas, the saddle and the adsorbed complex. A closed shell or a doublet on the cluster can't stand for the slab's spin."], "states": {"about": "All of these are r²SCAN+rVV10's, unless a key names another method. An atom's number is its place in the cell, and a bonded neighbour is any atom within about 1.3 times the sum of the covalent radii, which at a saddle can be a mere contact. Energies count from the surface before the step, with any arriving gas far away. An imaginary wavenumber is from DFT's curvature along a direction that the optimiser's model gave, so its size is a lower limit. Stiff vibrations are the harmonic ones above 1300 cm⁻¹, of the atoms around the reacting bonds alone. Atoms' moments are Hirshfeld's. A slab's gap and edges are those of the whole thin slab at its k-points, surface states and underside included, so they aren't the material's own. Where a molecule has no bound empty level, its LUMO is a state of its box. The dipole is the whole cell's, and is positive where its positive end is on top.", "in_order": [{"state": "the surface before the step", "is": "a minimum", "lengths_Å": {"C117–H118": 1.09}, "stiff_vibrations_per_cm": [1447, 1452, 3047, 3132, 3140], "bonded_neighbours_Å": {"C117": "H120 1.09, H118 1.09, H119 1.09, In112 2.14", "H118": "C117 1.09"}, "bader_charges_e": {"C117": -0.37, "H118": 0.0}, "gap_eV": {"r²SCAN+rVV10": 5.18, "HSE06-D3(BJ)": 5.9}, "band_edges_from_the_vacuum_eV": {"r²SCAN+rVV10": {"highest_filled": -6.58, "lowest_empty": -1.4}, "HSE06-D3(BJ)": {"highest_filled": -7.12, "lowest_empty": -1.22}}, "dipole_e_Å": 0.18}, {"state": "the arriving gas", "is": "a molecule of O₃", "bonded_neighbours_Å": {"O121": "O122 1.27", "O123": "O122 1.27"}, "bader_charges_e": {"O121": -0.1, "O123": -0.1}, "moments_muB": {"molecule": 0.0, "O121": 0.34, "O123": -0.34}, "homo_lumo_gap_eV": {"r²SCAN+rVV10": 2.37, "HSE06-D3(BJ)": 4.42}}, {"state": "the adsorbed complex", "is": "a minimum off the path, the lowest that was found with the gas whole, which may lie at another site", "energy_eV": -0.82, "lengths_Å": {"O121–In112": 2.23, "O123–H109": 1.59}, "stiff_vibrations_per_cm": [1442, 1445, 3045, 3147, 3174], "bonded_neighbours_Å": {"H109": "O105 1.01", "In112": "O98 2.01, O121 2.23, O105 2.39, C117 2.13, C113 2.63", "O121": "O122 1.35, In112 2.23", "O123": "O122 1.33"}, "bader_charges_e": {"H109": 0.66, "In112": 1.68, "O121": -0.45, "O123": -0.42, "sum over the atoms from the gas": -0.75}, "moments_muB": {"cell": 0.0, "C113": -0.65, "O122": 0.4, "O123": 0.3, "O121": 0.23}, "gap_eV": {"r²SCAN+rVV10": 1.91, "HSE06-D3(BJ)": 3.36}, "dipole_e_Å": 0.09, "other_bonds_since_the_reactants": "O105–In112 and In112–O121 formed, and O104–In112 and In112–C113 parted"}, {"state": "the path's start", "is": "a minimum", "energy_eV": -0.5, "lengths_Å": {"C117–O121": 3.01, "H118–O123": 3.75, "C117–H118": 1.09}, "other_bonds_since_the_reactants": "In112–O121 formed"}, {"state": "the saddle", "is": "a saddle", "energy_eV": 0.27, "lengths_Å": {"C117–O121": 3.19, "H118–O123": 1.22, "C117–H118": 1.34}, "angles_deg": {"H118–C117–O121": 45, "C117–H118–O123": 175}, "imaginary_wavenumber_per_cm": 1060, "stiff_vibrations_per_cm": [1351, 1390, 3085, 3178], "bonded_neighbours_Å": {"C117": "H120 1.09, H119 1.09, H118 1.34, In112 2.17", "H118": "O123 1.22, C117 1.34", "O121": "O122 1.30, In112 2.52", "O123": "H118 1.22, O122 1.38"}, "bader_charges_e": {"C117": -0.47, "H118": 0.38, "O121": -0.27, "O123": -0.36, "sum over the atoms from the gas": -0.52}, "moments_muB": {"cell": 0.0, "C117": -0.45, "O121": 0.44, "O122": 0.32, "O123": -0.14}, "gap_eV": {"r²SCAN+rVV10": 2.03, "HSE06-D3(BJ)": 2.97}, "dipole_e_Å": 0.18, "other_bonds_since_the_reactants": "In112–O121 formed"}, {"state": "the path's end", "is": "a minimum", "energy_eV": -2.03, "lengths_Å": {"C117–O121": 1.39, "H118–O123": 0.98, "C117–H118": 3.18}, "stiff_vibrations_per_cm": [1497, 1511, 3002, 3069, 3417], "bonded_neighbours_Å": {"C117": "H120 1.09, H119 1.09, O121 1.39, In112 2.19", "H118": "O123 0.98", "O121": "C117 1.39, O122 1.55", "O123": "H118 0.98, O122 1.40"}, "bader_charges_e": {"C117": 0.25, "H118": 0.62, "O121": -0.67, "O123": -0.6, "sum over the atoms from the gas": -1.35}, "gap_eV": {"r²SCAN+rVV10": 3.95, "HSE06-D3(BJ)": 5.32}, "dipole_e_Å": -0.08}]}, "structures": {"about": "Positions in Å of the reacting groups and the atoms that hold them, with the vacuum along +z. The slab is periodic in its plane, so two bonded atoms may be printed a cell apart. The minima and saddles are r²SCAN+rVV10's.", "the path's start": "In112 2.31 11.43 15.52; C117 3.47 13.47 16.18; H118 3.06 14.06 15.36; H119 3.07 13.66 17.17; H120 4.48 13.08 16.10; O121 0.85 12.19 16.94; O122 -0.24 12.96 16.62; O123 -0.53 12.99 15.36", "the saddle": "In112 2.45 11.14 15.42; C117 2.69 13.08 16.37; H118 1.35 13.18 16.39; H119 3.02 13.14 17.41; H120 3.02 13.93 15.78; O121 0.26 11.03 16.68; O122 -0.15 12.12 17.24; O123 0.15 13.26 16.51", "the path's end": "In112 2.51 11.09 15.40; C117 2.14 12.93 16.54; H118 -0.06 14.90 15.37; H119 2.53 12.88 17.56; H120 2.54 13.80 16.01; O121 0.76 12.82 16.47; O122 0.13 14.11 17.05; O123 -0.71 14.61 16.05"}, "notes_on_the_results": {"doubts": ["In the adsorbed complex the surface's own atoms have moments of 0.9 μB in all, where they had almost none. So an electron has already passed, or a bond has opened, and any value that counts from that state isn't from the unreacted gas."]}, "run_times": ["search for the lowest product with the learned potential PET-MAD and D3(BJ), 2 runs (123 to 125 atoms): 573 to 880 s each on 16 vCPUs (AMD EPYC).", "first guesses at the step's saddles with the learned potential PET-MAD and D3(BJ), 2 runs (123 to 125 atoms): 369 to 412 s each on 16 vCPUs (AMD EPYC, Intel Xeon).", "relaxations with a learned potential, and not DFT, 3 runs (120 to 123 atoms): 33 to 41 s each on one shared H100.", "checks of the proposed structures with the learned potential PET-MAD and D3(BJ), 3 runs (123 to 125 atoms): 34 to 276 s each on 8 vCPUs (AMD EPYC, Intel Xeon).", "r²SCAN+rVV10 relaxation in our DFT code, with the learned potential PET-MAD choosing the steps, 15 runs (112 to 123 atoms): 32 to 831 s each on 16 vCPUs (AMD EPYC, Intel Xeon).", "r²SCAN+rVV10 single point in our DFT code, with a search for lower electronic states, 18 runs (112 to 123 atoms): 43 to 300 s each on 16 vCPUs (AMD EPYC, Intel Xeon).", "r²SCAN+rVV10 relaxation of a molecule in our DFT code, with the learned potential PET-MAD choosing the steps, 3 runs (3 to 13 atoms): 18 to 55 s each on 8 vCPUs (AMD EPYC).", "r²SCAN+rVV10 single point of a molecule in our DFT code, with a search for lower electronic states, 3 runs (3 to 13 atoms): 23 to 55 s each on 8 vCPUs (AMD EPYC).", "search for the step's paths with the learned potential PET-MAD and D3(BJ) (123 atoms): 4,651 s on 16 vCPUs (AMD EPYC).", "searches for saddles and their ends with a learned potential, and not DFT, 3 runs (123 atoms): 43 to 473 s each on one shared H100.", "turning groups about their bonds, with no energies: 3 s on 4 vCPUs (AMD EPYC).", "r²SCAN+rVV10 search for saddles and their ends in our DFT code, with the learned potential PET-MAD choosing the steps (123 atoms): 4,135 s on 16 vCPUs (AMD EPYC).", "rev-vdW-DF2 single point in our DFT code, with a search for lower electronic states, 2 runs (120 to 123 atoms): 33 to 50 s each on 16 vCPUs (AMD EPYC).", "RPBE single point in our DFT code, with a search for lower electronic states, 2 runs (120 to 123 atoms): 34 to 39 s each on 16 vCPUs (AMD EPYC).", "HSE06-D3(BJ) single point in our DFT code, with a search for lower electronic states, 2 runs (120 to 123 atoms): 15 to 17 s each on one H200.", "ωB97M-V single point in our DFT code, with a search for lower electronic states (123 atoms): 33 s on one H100.", "rev-vdW-DF2 single point of a molecule in our DFT code, with a search for lower electronic states (3 atoms): 19 s on 8 vCPUs (AMD EPYC).", "RPBE single point of a molecule in our DFT code, with a search for lower electronic states (3 atoms): 10 s on 8 vCPUs (AMD EPYC).", "HSE06-D3(BJ) single point of a molecule in our DFT code, with a search for lower electronic states (3 atoms): 12 s on 8 vCPUs (AMD EPYC).", "ωB97M-V single point of a molecule in our DFT code, with a search for lower electronic states (3 atoms): 31 s on 8 vCPUs (AMD EPYC).", "ωB97M-V single point in our DFT code, with a search for lower electronic states (120 atoms): 31 s on one H200.", "rev-vdW-DF2 single points on 3 structures in our DFT code, with a search for lower electronic states (123 atoms): 395 s on 16 vCPUs (AMD EPYC).", "RPBE single points on 3 structures in our DFT code, with a search for lower electronic states (123 atoms): 237 s on 16 vCPUs (AMD EPYC).", "HSE06-D3(BJ) single points on 3 structures in our DFT code, with a search for lower electronic states (123 atoms): 59 s on one H200.", "ωB97M-V single points on 3 structures in our DFT code, with a search for lower electronic states (123 atoms): 93 s on one H100.", "r²SCAN+rVV10 force constants by finite differences in our DFT code, 4 runs (120 to 123 atoms): 381 to 1,668 s each on 16 vCPUs (AMD EPYC, Intel Xeon).", "r²SCAN+rVV10 force constants by finite differences in our DFT code (3 atoms): 103 s on 8 vCPUs (AMD EPYC).", "single points of a molecule or a capped cluster in HSE06-D3(BJ), ωB97M-V, r²SCAN+rVV10, in a triple-zeta basis, in our DFT code, 2 runs (23 to 26 atoms): 22 to 47 s each on 8 vCPUs (AMD EPYC).", "CCSD(T) of a molecule or a capped cluster in a triple-zeta basis, with MP2 in a quadruple-zeta one, in our DFT code (23 atoms): 166 s on 16 vCPUs (AMD EPYC).", "CCSD(T) of a molecule or a capped cluster in a triple-zeta basis, with MP2 in a quadruple-zeta one, in our DFT code (26 atoms): 275 s on 32 vCPUs (AMD EPYC)."]}